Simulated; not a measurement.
{"property": "capture of carriers at a defect's level", "host": "α-quartz SiO₂", "formula": "SiO2", "space_group": "P3_221", "defect": "B on a site of Si next to C on a site of O", "symbol": "B_Si–C_O", "level": "(+3/+2)", "series": ["Capture at the levels of B_Si–C_O in α-quartz SiO₂", "Capture at the (+3/+2) level of B_Si in α-quartz SiO₂, alone and with a neighbouring defect", "Capture at the (+3/+2) level of C_O in α-quartz SiO₂, alone and with a neighbouring defect"], "method": "Every value is calculated by DFT, and not measured, in our plane-wave PAW DFT code. Each is under its method's name: the screened hybrid HSE06; DD-r²SCAN, which is r²SCAN with a share of 1/ε∞ = 0.417 of unscreened exact exchange; the middle-range hybrid HISS; or plain r²SCAN, whose gap is too narrow. The cell has 144 sites, on r²SCAN's lattice, with one mean-value k-point and smooth cutoffs centred on 510 eV (HSE06 and HISS) and 540 eV (DD-r²SCAN and r²SCAN). Each charge's start came from a search of many sites, shapes and spins in r²SCAN and HSE06, on an earlier build. HSE06 relaxed those starts. To find two states that a downhill path joins, one charge's structure is then given the other charge and relaxed. Each method relaxed both states at those spins, and followed each along the line through the minima, with closed shells kept unpolarised. Lower electronic states were searched for at both minima's structures, and not at the other points. The points take a looser SCF tolerance than the default, which moved a test's energy by under 0.2 meV. Where the carrier leaves its orbital on the defect, the difference of the two curves is extended as a straight line. Levels have Kumagai and Oba's correction (Phys. Rev. B 89, 195205), and count from that method's own band edges. The ions beyond the cell are added, as a second vibration that a point charge displaces, to the relaxation energies, Huang–Rhys factors, light, barriers and cross-sections. Cross-sections follow Alkauskas, Yan and Van de Walle (Phys. Rev. B 90, 075202), on each method's anharmonic curves. All take HSE06's electron–phonon coupling with the bands within 26 meV of the edge, uncorrected for the cell's charge, and a point charge's Sommerfeld factor at HSE06's harmonic mean mass. That analysis is by our own code. There is no spin–orbit coupling, dispersion term, vibrational entropy or narrowing of the gap by vibrations.", "lab_check": {"result": "This kind missed most of the marks that were set before it was compared with measurements. Only its levels passed. The figures are HSE06's, mostly for Si, Ge and GaN, and no gate oxide or silicon nitride was checked.", "levels": "Passed in HSE06 and DD-r²SCAN, and missed in the other two. 55 of 57 were found, and missed by 0.13 eV on average (10% of the gap), and by up to 0.67. DD-r²SCAN's missed by 0.13, HISS's by 0.18 and r²SCAN's by 0.28. Differences within a host missed by 0.14 eV, which is 90% of their mean size, though those over 0.2 eV had the right sign in 93% of pairs. The only three in oxides (Ga₂O₃ and ZnO) were all about 0.4 eV too shallow (34 to 71% of their depth). HSE06's gaps of GaN and AlN are 8% too narrow, and the other hybrids' 5 to 16% too wide. Oxides' gaps may be further off.", "relaxation_energies": "Missed. 20 were too large by 0.17 eV on average (53% of the measured mean), as an offset and not a factor, and the other hybrids' were larger still. In GaN about 0.07 eV of that comes from how the measured ones are defined. Changes within a host were good to 28%, and those over 0.1 eV had the right sign in 96% of pairs. Ten phonon energies were 37% too low, largely as they leave out the ions beyond the cell.", "light": "Missed. All 16 energies were too low, by 0.45 eV on average (17%; DD-r²SCAN's missed by 12% and HISS's by 11%) and by up to 1.3 in ZnO, though changes over 0.2 eV within a host all had the right sign. Ten widths in GaN were within 11% on average, but their order was unreliable.", "cross_sections": "Missed badly. 30 of 44 got a value. The 16 that release under three times their relaxation energy were off by a median factor of 10, and by up to 10⁵. The other 14 were off by a median factor of about 6,000, and by up to 10¹⁰ or more, nearly all too low, as were all 7 at attractive centres.", "barriers": "Missed. The cross-sections' own had a value for only 11, which missed by 0.02 eV on average, or as much as their size. Of the 16 classical barriers on the curves, 8 were under 0.1 eV, and the rest were 0.12 to 2.3 eV. So a high barrier or a small cross-section here doesn't show that the real capture is slow."}, "known_error": "A random sample, of 69 levels of 25 defects, was repeated in HSE06 in a cell about twice as large, at one k-point. In gaps over 2 eV the levels moved by 0.3% of the gap on average, the relaxation energies by 1.5% of their mean and the barriers by 5% of theirs. In narrower gaps those were 1.3%, 7% and 27%, the last mostly in a few cases. Cross-sections typically moved under twofold, but at worst by over 10⁵ (in Ge). By the later, fuller set of those repeats, about one in nine distances between the minima, and one in seven Huang–Rhys factors, moved by 10% or more. Searching 26 crossings in all coordinates changed their barriers by about 20% of their mean, and lowered 5 by over 0.1 eV. In a small cell, VASP's HSE06 repeated 172 sums of the two relaxation energies to 0.3% of their mean in the wider gaps, and to 0.5% in the narrower. In one more it ended in another electronic state, and was 55% higher. A barrier that rests on an extended curve is rough. Searching 61 defects again, with three times the random moves, found a lower state at 7 of their 183 stable charges (4%).", "definitions": "Q is the mass-weighted distance along the straight line from the higher charge's minimum (x = 0) to the lower's (x = 1). A charge's relaxation energy is its energy at the other's structure above its own minimum. Its phonon energy is from the cell's curvature along Q about that minimum, and its Huang–Rhys factor counts the phonons in its relaxation. A barrier on the curves is the least classical energy at which the two states meet, with the carrier at its band's edge. Tunnelling or a crossing off the line can make a real activation energy far lower, and a repulsive centre's field adds to it. Marcus's is (released − λ)²/4λ, for the mean relaxation energy λ, where the two are within twofold. A capture is inverted if it releases more than the final charge's relaxation energy. Light's energies are vertical ones, between the level and that band's edge. They're given where they lie in the gap and both charges keep the carrier on the defect, and don't show that it glows. A width is at half height, for a Gaussian. It takes one vibration along the line for all those in the cell, and so is narrower than they would give wherever soft and stiff ones both take part. A cross-section is for direct capture by many phonons alone, into one final structure, and is the coefficient over √(3kT/m), with the density-of-states mass. It leaves out capture through excited or hydrogen-like states, other vibrations, Auger capture and light, so a real one can be far larger. The carrier is taken to be in its band, though many oxides trap holes by themselves. A host's atom between the sites, with an empty site beside it, has sometimes just swung aside by about 1 Å, with its bonds whole. A small v is a vacancy.", "notes_with_values_in_HSE06_unless_they_name_another_method": ["Some of these results are doubtful; see the notes after them."], "band_gap_eV": {"HSE06": 7.82, "DD-r²SCAN": 10.58, "HISS": 8.97, "r²SCAN": 6.61}, "level_above_valence_band_eV": {"HSE06": 2.36, "DD-r²SCAN": 3.87, "HISS": 2.89, "r²SCAN": 1.43}, "distance_between_the_minima_u½Å": {"HSE06": 8.61, "DD-r²SCAN": 9.2, "HISS": 8.89, "r²SCAN": 8.5}, "longest_move_of_an_atom_Å": {"HSE06": 0.77, "DD-r²SCAN": 0.79, "HISS": 0.78, "r²SCAN": 0.78}, "part_of_each_relaxation_energy_from_ions_beyond_the_cell_eV": 0.33, "states": [{"charge": 3, "net_spin_μB": 0, "structure_in_HSE06": "One O lies between the sites, with 1 C at 1.11 Å, 8 O at 2.89 to 3.39 Å, 2 Si at 3.11 to 3.14 Å and 1 B at 3.28 Å. One C lies 0.60 Å from a 2-fold site of O, with 1 O at 1.11 Å and 1 Si at 2.01 Å. One B lies between the sites, with 3 O at 1.33 to 1.51 Å. A 4-fold site of Si is empty, 1.31 Å from the O, 1.63 Å from the C and 2.01 Å from the B. A 2-fold site of O is empty, 1.24 Å from the O, 2.28 Å from the C and 3.06 Å from the B. The two empty sites are 1.62 Å apart. Only an atom's twelve nearest neighbours are counted, and others may be as near as the last.", "relaxation_energy_eV": {"HSE06": 2.97, "DD-r²SCAN": 3.25, "HISS": 3.15, "r²SCAN": 2.68}, "phonon_energy_meV": {"HSE06": 18, "DD-r²SCAN": 17, "HISS": 18, "r²SCAN": 18}, "Huang_Rhys_factor": {"HSE06": 150.0, "DD-r²SCAN": 170.0, "HISS": 160.0, "r²SCAN": 130.0}}, {"charge": 2, "net_spin_μB": 1, "structure_in_HSE06": "One C lies between the sites, with 1 O at 1.22 Å and 1 Si at 2.06 Å. One B lies between the sites, with 3 O at 1.33 to 1.52 Å. A 2-fold site of O is empty, 1.06 Å from the C and 3.39 Å from the B. A 4-fold site of Si is empty, 1.56 Å from the C and 2.04 Å from the B. The two empty sites are 1.62 Å apart. Those two atoms are 3.58 Å apart.", "relaxation_energy_eV": {"HSE06": 2.31, "DD-r²SCAN": 2.49, "HISS": 2.49, "r²SCAN": 2.15}, "phonon_energy_meV": {"HSE06": 35, "DD-r²SCAN": 37, "HISS": 36, "r²SCAN": 35}, "Huang_Rhys_factor": {"HSE06": 59.0, "DD-r²SCAN": 62.0, "HISS": 62.0, "r²SCAN": 55.0}}], "electron_capture": {"reaction": "B_Si–C_O(+3) + e⁻ → B_Si–C_O(+2)", "centre": "attractive", "energy_released_eV": {"HSE06": 5.46, "DD-r²SCAN": 6.71, "HISS": 6.08, "r²SCAN": 5.18}, "barrier_rests_on_an_extended_curve_in": "r²SCAN", "barrier_on_the_curves_eV": {"HSE06": "not found, as the level stops moving", "DD-r²SCAN": "not found, as the level stops moving", "HISS": "not found, as the level stops moving", "r²SCAN": "0.7 to 1.3, by where the extension begins"}, "Marcus's_barrier_eV": {"HSE06": 0.76, "DD-r²SCAN": 1.28, "HISS": 0.95, "r²SCAN": 0.79}, "emitted_light_eV": {"HSE06": 3.15, "DD-r²SCAN": 4.22, "HISS": 3.59, "r²SCAN": 3.03}, "absorbed_light_that_frees_the_carrier_eV": {"DD-r²SCAN": 9.96}, "no_cross_section": "The curves give none."}, "hole_capture": {"reaction": "B_Si–C_O(+2) + h⁺ → B_Si–C_O(+3)", "centre": "repulsive", "energy_released_eV": {"HSE06": 2.36, "DD-r²SCAN": 3.87, "HISS": 2.89, "r²SCAN": 1.43}, "barrier_on_the_curves_eV": {"HSE06": 0.06, "DD-r²SCAN": 0.07, "HISS": 0.01}, "Marcus's_barrier_eV": {"HSE06": 0.01, "DD-r²SCAN": 0.09, "HISS": 0.0, "r²SCAN": 0.1}, "emitted_light_eV": {"DD-r²SCAN": 0.62}, "absorbed_light_that_frees_the_carrier_eV": {"HSE06": 4.67, "DD-r²SCAN": 6.37, "HISS": 5.38, "r²SCAN": 3.58}, "no_cross_section": "No usable electron–phonon coupling was obtained."}, "agreement_between_methods": {"the_level_lies": {"in the gap's lower half": "HSE06, DD-r²SCAN, HISS and r²SCAN"}, "the_electron's_capture_is": {"inverted": "HSE06, DD-r²SCAN, HISS and r²SCAN"}, "the_hole's_capture_is": {"not inverted": "HSE06, HISS and r²SCAN", "inverted": "DD-r²SCAN"}, "range_of_λ_among_the_hybrids_as_percent_of_its_mean": 8}, "atoms_in_HSE06": {"orbital_that_takes_the_carrier": "By Löwdin's projections at x = 0.43 and one k-point, which can make like atoms differ, it has 60% on C1 (mostly p), 25% on O1 (mostly p) and 5% on Si1 (mostly p), and 0% on the half of the atoms that is furthest from the defect.", "bonds_and_near_distances_that_change_most_Å_from_+3_to_+2": ["Si2–O1 3.143 → 1.877", "O1–C1 1.108 → 1.217", "Si1–C1 2.008 → 2.059", "Si2–O6 1.545 → 1.589", "Si1–O7 1.557 → 1.591", "O5–Si3 1.671 → 1.642"], "columns": "atom | place at x = 0, in Å from the defect's middle | move to x = 1, in Å | moments at x = 0 and 1, in μB | Bader charges likewise", "nearest_atoms": ["C1 | 1.01 -0.70 0.87 | 0.16 0.54 -0.27 | 0.00 0.62 | 1.11 0.56", "B1 | -2.29 0.15 -0.13 | -0.02 0.02 0.00 | 0.00 0.00 | 2.44 2.44", "O1 | 0.98 0.09 0.10 | 0.11 0.13 -0.64 | 0.00 0.17 | -1.10 -1.32", "O2 | -1.73 -0.96 -0.61 | -0.06 0.01 -0.01 | 0.00 0.00 | -1.65 -1.65", "O3 | -1.71 0.94 0.76 | 0.02 0.01 -0.02 | 0.00 0.00 | -1.65 -1.65", "O4 | -3.67 0.54 -0.62 | -0.04 0.03 0.04 | 0.00 0.00 | -1.69 -1.69", "Si1 | 1.26 -2.31 2.05 | -0.03 0.39 -0.36 | 0.00 0.09 | 3.30 3.26", "Si2 | 1.38 2.46 -1.93 | -0.02 -0.66 0.40 | 0.00 0.02 | 3.28 3.33", "O5 | 1.19 3.09 -0.52 | 0.17 -0.17 0.10 | 0.00 0.00 | -1.64 -1.66", "O6 | 0.19 2.38 -2.91 | 0.00 -0.40 0.33 | 0.00 0.00 | -1.66 -1.66", "O7 | 0.13 -2.36 3.12 | -0.11 0.32 -0.41 | 0.00 0.00 | -1.66 -1.67", "Si3 | 2.17 4.23 0.21 | 0.07 -0.05 -0.03 | 0.00 0.00 | 3.35 3.35"]}, "curves_in_HSE06": {"columns": "x | Q in u½Å | the cell's energy in eV above its own minimum, of B_Si–C_O(+3) | of B_Si–C_O(+2). Brackets mark a point that the curve leaves out, as one charge's electrons are changing their state there or before it, and a dash one that wasn't obtained.", "points": ["-0.77 | -6.66 | 2.624 | –", "-0.60 | -5.15 | 1.433 | –", "-0.42 | -3.62 | 0.641 | (2.463)", "-0.23 | -1.99 | 0.173 | (2.183)", "0.00 | 0.00 | 0.000 | (1.978)", "0.14 | 1.23 | 0.055 | (1.781)", "0.29 | 2.46 | 0.211 | 1.530", "0.43 | 3.69 | 0.463 | 1.192", "0.57 | 4.92 | 0.815 | 0.822", "0.71 | 6.15 | 1.277 | 0.456", "0.86 | 7.38 | 1.866 | 0.146", "1.00 | 8.61 | 2.634 | 0.000", "1.15 | 9.91 | 3.798 | 0.288", "1.21 | 10.41 | 4.428 | 0.633", "1.29 | 11.11 | (5.570) | 1.458", "1.36 | 11.71 | (6.986) | 2.672"]}, "host_crystal": {"primitive_cell_Å": ["4.9192 0.0000 0.0000", "-2.4596 4.2602 0.0000", "0.0000 0.0000 5.4160"], "supercell_matrix": [[-2, 1, 0], [-2, -3, 0], [2, 1, 2]], "nearest_image_Å": 13, "means_over_directions_in_r²SCAN": {"optical_permittivity": 2.4, "static_permittivity": 4.5, "mean_longitudinal_optical_phonon_meV": 124}, "masses_of_one_band_and_valley_in_HSE06": {"electron": {"density_of_states": 0.49, "harmonic_mean": 0.49}, "hole": {"density_of_states": 4.2, "harmonic_mean": 3.0}}}, "notes_on_the_results": {"notes_with_values_in_HSE06_unless_they_name_another_method": ["In B_Si–C_O(+3), B has left its site.", "The search for starts, in HSE06 or r²SCAN, met a state well under its own lowest B_Si–C_O(+3), at this charge or another, in which the host had rearranged further or another defect had formed. That state wasn't taken as a start.", "In B_Si–C_O(+2), C has left its site.", "In B_Si–C_O(+2), B has left its site.", "B_Si–C_O(+2) is never the lowest charge (a negative U), by at least 1.04 eV: +3 and +1 are equal at 1.32 eV from the valence band's edge.", "In HSE06, DD-r²SCAN, HISS and r²SCAN the charge correction of B_Si–C_O(+3) is large or fits poorly, so the level is less sure.", "In HSE06, DD-r²SCAN and HISS the level stops moving along the line before it reaches the conduction band. An excited state, which an extended curve may follow, or other motions could still take it there, so this doesn't show that electrons are captured slowly.", "In HSE06, DD-r²SCAN, HISS and r²SCAN the carrier changes its orbital on the defect between the minima. The curves keep to one orbital, so barriers beyond that change are less sure.", "In HSE06, DD-r²SCAN, HISS and r²SCAN an atom moves by over 0.6 Å, so one straight vibration describes the change only roughly.", "A level that involves a strongly relaxed state can depend on the cell. "]}, "run_times": ["HSE06 relaxation and search for lower electronic states in our DFT code, 3 runs (144 atoms): 19 to 20 s each on one H100.", "HSE06 in our DFT code: both charges' relaxations, the points of both curves, and the searches for lower electronic states (144 atoms): 230 s on one H100.", "HSE06 relaxation of the perfect supercell, and band edges in the primitive cell, in our DFT code (144 atoms): 15 s on one H200.", "HSE06 electron–phonon couplings with the band edges in our DFT code (144 atoms): 113 s on one H100.", "DD-r²SCAN in our DFT code: both charges' relaxations, the points of both curves, and the searches for lower electronic states (144 atoms): 235 s on one H100.", "DD-r²SCAN relaxation of the perfect supercell, and band edges in the primitive cell, in our DFT code (144 atoms): 14 s on one H200.", "HISS in our DFT code: both charges' relaxations, the points of both curves, and the searches for lower electronic states (144 atoms): 294 s on one H100.", "HISS relaxation of the perfect supercell, and band edges in the primitive cell, in our DFT code (144 atoms): 24 s on one H200.", "r²SCAN in our DFT code: both charges' relaxations, the points of both curves, and the searches for lower electronic states (144 atoms): 1,208 s on 32 vCPUs (AMD EPYC 9755).", "r²SCAN relaxation of the perfect supercell, and band edges in the primitive cell, in our DFT code (144 atoms): 10 s on 32 vCPUs (AMD EPYC)."]}